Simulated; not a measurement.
{"formula": "V5CAs3", "space_group": "P6_3/mcm", "property": "phonon-limited electrical resistivity", "method": {"name": "An attempt at harmonic phonons and their coupling to the electrons by linear response in r²SCAN, without spin–orbit coupling, and then at the Boltzmann equation, whose result our own script scales to the converged plasma energy", "program": "dft", "known_error": "In our tests it gave 0.35 to 1.6 times the measured resistivities of 37 compounds, and typically 0.85 times."}, "notes": ["Spin fluctuations are left out, and if they are strong here they would add to the resistivity.", "The remaining notes are on the crystal's structure and ground state.", "r²SCAN can give a metal moments that are too large, or that the real one lacks, and can choose the wrong order."], "caution": "Some of these results are doubtful; see the notes after them.", "structure": {"cell": {"a": 7.119, "c": 5.237}, "sites": [["V", "4d", "1/3", "2/3", 0], ["V", "6g", 0.2235, 0, 0.25], ["C", "2b", 0, 0, 0], ["As", "6g", 0.5975, 0, 0.25]], "relaxed_in": "r²SCAN", "starting_structure": "a calculated one from the Materials Project"}, "values": {"resistivity_300K_microohm_cm": null}, "ground_state": {"method": "r²SCAN", "program": "dft", "energy_above_hull_meV_per_atom": 134, "magnetic_order": "antiferromagnetic"}, "notes_on_the_results": {"notes": ["No value is given. The ground state has moments, which a run in PBEsol didn't keep, and this calculation is of the crystal without them.", "The run's numbers follow all the same. They may be far off.", "The DFT code relaxed the crystal again in r²SCAN, where its volume is 0.8% smaller. Linear response gave its harmonic phonons and their coupling to the electrons, on a mesh that stands for a supercell 14 Å wide. The electrons' smearing of 0.4 eV, with which the phonons were calculated, can hide a weak charge-density wave. For the sums over the Fermi surface, the phonons and their coupling were interpolated onto a much denser mesh.", "By the Boltzmann equation, phonons give a perfect crystal 62.3 μΩ cm at 300 K, as the inverse of its mean conductivity. It is 81.1 in the plane of a and b, and 42.6 along c.", "Carriers, in r²SCAN: a plasma energy of 3.00 eV, 0.73 states per eV per atom at the Fermi level, and a root mean square speed of 0.24 × 10⁶ m/s. The plasma energy is a root mean square over directions. It is 2.58 in the plane of a and b, and 3.70 along c.", "Scattering: λ = 0.47, and λ_tr = 0.49 with each collision counted by how much it turns the current. Half of λ_tr comes from phonons under 23.0 meV. The lifetime, by Drude's formula, is 8.73 fs.", "In μΩ cm, the resistivity is 1207 λ_tr over the square of the plasma energy in eV, times 0.91 for how fully 300 K excites the phonons, and times 1.04 for the rest: the current favours the states that scatter least, and the bands change within kT of the Fermi level. With only the temperature and the phonons' excitation changed, as in Ziman's formula, it rises by 0.390% per K at 300 K, and falls to 7.26 μΩ cm at 77 K, where that formula errs high. Half of the resistivity at 77 K comes from phonons under 17.9 meV.", "The mean free path, weighted by the current, is 2.38 nm. That is so short that a real crystal's resistivity would begin to saturate, below this value. A square wire 8 nm wide along c, the best of three directions at right angles, would have 48.7 μΩ cm, if its walls scatter every electron diffusely. Wires in other directions may differ: in our two tests on cubic metals, they gave up to 7% more in NiAl, and about twice as much in ReO₃.", "By Drude's formula, the resistivity is scaled from the plasma energy on the Fermi surface's mesh to the converged one. The mean free path isn't scaled, and its change with the mesh isn't given. With an eighth of the points on the mesh for the Fermi surface, the resistivity comes out within 1%, and the wire's differs by 1%. The full mesh's density of states is within 3% of the converged one. The phonons' own mesh wasn't refined. At q = (0, 0, 0.5) and q = (0.5, 0, 0.5) in the reciprocal axes of the cell that is given, where a distortion would double the primitive cell, the phonons are merely interpolated, so an instability there could be missed."]}, "run_times": {"this_property": ["r²SCAN single point, 2 runs (18 atoms): 12 s (80 k-points) and 42 s (490 k-points) on 4 vCPUs (Intel Xeon).", "r²SCAN relaxation (18 atoms, 189 k-points, 5 steps): 13 s on 16 vCPUs (Intel Xeon).", "r²SCAN DFPT electron–phonon coupling with its ground state, Boltzmann resistivity and Eliashberg equations (18 atoms, 96 k-points, 12-point q-mesh, 2,592-point fine k- and q-mesh): 37 min on 60 vCPUs (Intel Xeon).", "Together these used 37 vCPU-hours."]}}